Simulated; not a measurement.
{"formula": "ZnAl2Se4", "space_group": "I-4", "property": "point defect", "of": {"defect": "Se vacancy"}, "method": {"name": "r²SCAN supercell at one k-point, searched from several starting structures in PBEsol, corrected for its size, and set against HSE06's band edges", "program": "VASP 6.6.1, with our DFT code for the band edges and the permittivity, and pydefect 0.10.1 for the correction", "known_error": "Seven anion vacancies' levels were 0.6 eV from measured ones on average; formation energies were 0.5 eV off for Schottky and Frenkel pairs, nearly all in halides, and a like calculation of neutral oxygen vacancies was 0.8 eV off."}, "notes": ["Charges from +2 to 0 were calculated, in a supercell of 56 atoms whose images lie 11.1 Å apart. There, at one mean-value k-point, away from Γ, VASP relaxed seven defect structures with PBEsol, and then, with r²SCAN, the best at each charge that the defect held. A relaxation stops, often at its first step in the second functional, once it is predicted to gain under 4 meV more in the first or 8 meV in the second, and that gain is counted. One that runs out of steps may have up to 50 meV left. The size correction (after Kumagai and Oba) uses a static permittivity of 8.3 to 8.4 by axis.", "The remaining notes are on the crystal's structure and ground state.", "The gap in r²SCAN is typically 20 to 30% too narrow, by our tests."], "caution": "Some of these results are doubtful; see the notes after them.", "values": {"host_band_gap_eV": 3.3, "stable_charges": null, "transition_levels": [{"charges": "+2/0", "above_valence_band_eV": 1.27, "below_conduction_band_eV": 2.03}], "formation_energy_with_fermi_level_at_valence_band_top_eV": {"+2": -0.74, "+1": 0.82, "0": 1.8}, "formation_energy_with_fermi_level_in_mid_gap_eV": 1.8, "growth_for_these_energies": {"favours_the_defect": "most", "chemical_potentials_from_elements_at_0_K_eV": {"Se": -1.74}, "in_equilibrium_with": ["elemental Al", "elemental Zn"]}, "opposite_growth": {"chemical_potentials_from_elements_at_0_K_eV": {"Se": 0.0}, "in_equilibrium_with": ["elemental Se"], "adds_to_formation_energy_eV": 1.74}, "capture_of_a_carrier": {"charge_before": 2, "captures": "electron", "zero_phonon_line_eV": 1.74, "relaxation_energy_eV": 1.01, "mean_phonon_energy_meV": 12, "huang_rhys_factor": 87.3, "classical_barrier_to_nonradiative_capture_eV": 0.13, "emission_peak_if_radiative_eV": 0.73, "emission_width_at_300_K_eV": 0.54}}, "structure": {"cell": {"a": 5.571, "c": 10.909}, "sites": [["Zn", "2a", 0, 0, 0], ["Al", "2b", 0, 0, 0.5], ["Al", "2c", 0, 0.5, 0.25], ["Se", "8g", 0.2385, 0.2511, 0.6313]], "relaxed_in": "r²SCAN", "starting_structure": "a measured one from the Crystallography Open Database"}, "ground_state": {"method": "r²SCAN", "program": "our DFT code", "energy_above_hull_meV_per_atom": 0, "magnetic_order": "none"}, "notes_on_the_results": {"notes": ["Aligned by the mean electrostatic potential, HSE06's valence-band top lies 0.33 eV below r²SCAN's, and its conduction-band bottom 0.10 eV above r²SCAN's, whose gap is 2.87 eV with the supercell's settings. Unless it is said below, a deep level stays put while those edges move, so its depth changes by that edge's shift.", "The level (+2/0) takes more than one electron at once (negative U), and there the charge +1 lies 0.29 eV higher.", "At a charge of +2, its 2 nearest Al (at first 2.40 Å away) move about 0.7 Å outwards, and its nearest Zn (at first 2.47 Å away) moves about 0.65 Å outwards. At a charge of 0, its 2 nearest Al (at first 2.40 Å away) move about 0.4 Å inwards, and its nearest Zn (at first 2.47 Å away) moves about 0.6 Å outwards.", "At a charge of +2 the defect can capture an electron from the conduction-band bottom, which frees 1.74 eV. The atoms then move, by 6.4 amu^½ Å in mass-weighted distance, and give 1.01 eV to phonons, so the emission peaks at 0.73 eV. Of that relaxation, 0.09 eV is the correction for the cell's size, mostly for the ions' polarisation beyond it. The motion and its forces are only those within the cell. By the forces that set off that motion, the phonons' mean energy is 12 meV, and so the Huang–Rhys factor is 87. That makes the band 0.25 eV wide at half its height in the cold, and 0.54 eV at 300 K. The two states' parabolas cross 0.13 eV up, which is the classical barrier to capture without light. Any error in HSE06's gap passes into these energies. This capture is at the level (+2/+1), 1.56 eV above the valence-band top and 1.74 eV below the conduction-band bottom. That isn't among the levels above, since the state at a charge of +1 misses being stable by 0.29 eV where it comes nearest. In that state, with one unpaired electron and 55% of the atoms' spin on two Al and one Se, its 2 nearest Al (at first 2.40 Å away) move about 0.05 Å outwards, and its nearest Zn (at first 2.47 Å away) moves about 0.6 Å outwards. Stiff modes rule the phonons' mean energy, so the Huang–Rhys factor is a lower bound. In our tests in GaN, this method's emission peaks were 0.15 to 0.9 eV too low.", "No run was made at a negative charge, since the search stops where PBEsol shows no level of the defect's own for more electrons, so such a state isn't ruled out.", "A separate search, for the crystal's doping limits, found this defect lower, with a formation energy at the valence-band top of 4.68 eV at a charge of −1 and 7.64 eV at −2. So which charges are stable isn't settled, nor is any level or energy that this undercuts.", "These numbers aren't settled, and are only for information. The charges that came out stable are +2 and 0.", "With the Fermi level less than 0.37 eV above the valence-band top its energy is below zero, so it would form until it had pushed the Fermi level back.", "HSE06 often makes so wide a gap too narrow, by a few tenths of an eV or, in the widest, by over 2 eV, so levels may lie further from one edge or both than is given, and one just inside the true gap may be missed. The edges' error also passes into the formation energies of charged states, and of those with a shallow or localised carrier.", "The remaining notes are on the crystal's structure and ground state.", "Only estimates put some other structures of this formula higher, so one may still be lower. They rest partly on a stored DFT result in our DFT code's r²SCAN+rVV10, shifted by a fit to the scale of our DFT code's r²SCAN, and partly on a structure that a learned potential relaxed, and DFT didn't."]}, "run_times": {"this_property": ["Our DFT code, r²SCAN single point (7 atoms, 4×4×4 k-mesh): 7 s on 4 vCPUs (Intel Xeon 6975P-C).", "Our DFT code, HSE06 single point with band energies (7 atoms, 4×4×4 k-mesh, bands at 2 k-points): 39 s on 16 vCPUs (Intel Xeon).", "Our DFT code, r²SCAN single point with band energies (7 atoms, 128 k-points, bands at 4 k-points): 8 s on 4 vCPUs (Intel Xeon 6975P-C).", "Our DFT code, r²SCAN DFPT Γ-point phonons, permittivity and Born charges with their ground state (7 atoms, 5×5×5 k-mesh, further k-points of its own for the field's response): 28 s on 16 vCPUs (AMD EPYC).", "pydefect, finite-size charge corrections, 8 runs: 1 to 2 s each on 4 vCPUs (AMD EPYC), summing to 12 s.", "Its runs, timed or not, include those on the perfect crystal, and any on an element, but not those behind its hull of competing phases."]}}